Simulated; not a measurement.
{"formula": "Zn8TeSe7", "space_group": "F-43m", "property": "pair of antisites", "of": {"defect": "Te and Zn on each other's sites", "charge": 0}, "method": {"name": "r²SCAN supercell, relaxed in a fixed cell", "program": "dft", "known_error": "It wasn't checked against measurement; in seven tests a larger cell changed it by up to 0.34 eV, and may change it by more where the two atoms aren't neighbours or leave their sites."}, "notes": ["Two nearby atoms of unlike elements, from among Te and Zn, were exchanged in a supercell of 64 atoms that repeats every 11.4 Å, and all atoms were relaxed in the fixed cell.", "Only the neutral defect was calculated, though in a crystal with a gap a charged one may cost less.", "An element's sites are numbered in the order in which the structure lists them.", "The values leave out spin–orbit coupling.", "The remaining notes are on the crystal's structure and ground state.", "The gap in r²SCAN is typically 20 to 30% too narrow, by our tests.", "With spin–orbit coupling a gap in r²SCAN is usually too narrow, so it needn't be nearer the real one than the gap without."], "values": {"energy_to_exchange_two_nearby_atoms_eV": 5.95}, "structure": {"cell": {"a": 11.449}, "sites": [["Zn", "16e", 0.1299, 0.1299, 0.1299], ["Zn", "16e", 0.6247, 0.6247, 0.6247], ["Te", "4a", 0, 0, 0], ["Se", "4b", 0.5, 0.5, 0.5], ["Se", "24g", 0.5005, 0.25, 0.25]], "relaxed_in": "r²SCAN", "starting_structure": "an ordered model of a disordered alloy, made by putting other elements into a structure from the Materials Project or the Crystallography Open Database and relaxing it with the learned potential PET-OMat"}, "ground_state": {"method": "r²SCAN", "program": "dft", "energy_above_hull_meV_per_atom": 13, "magnetic_order": "none"}, "notes_on_the_results": {"notes": ["The cheapest pair is Te–Zn1 (2.58 Å), whose exchange takes 5.95 eV.", "The mean distance to the atoms that were nearest to each site goes from 2.58 to 2.48 Å with Zn on Te's site (1 Te and 3 Zn) and from 2.48 to 2.74 Å with Te on Zn1's site (1 Zn and 3 Se, which end at 2.52 to 2.81 Å).", "It has a moment of 2.00 μB. The crystal's gap in r²SCAN is 1.60 eV, and the swap leaves 2.0 electrons in it, about 1.0 eV above the valence band. Further filled levels lie up to about 0.3 eV above the valence band.", "A learned potential (PET-OMat) gave DFT its first guess, and found no other low minimum by pushing the atoms around this pair, leaving aside any in which it goes back. A further pair was relaxed only with that potential, which puts Te–Zn2 (4.75 Å) higher, though it can misrank them."]}, "run_times": {"this_property": ["The learned potential PET-OMat, relaxations of a supercell with an antisite pair (64 atoms, 2 defect positions): 27 s on 16 vCPUs (AMD EPYC).", "r²SCAN relaxation in a fixed cell, 3 runs (64 atoms, 4 k-points): from 22 s (4 steps) to 37 s (spin-polarised, 5 steps) on 16 vCPUs (AMD EPYC), summing to 86 s.", "r²SCAN single point, 5 runs (64 atoms, spin-polarised): from 21 s (4 k-points) to 2.1 min (3×3×3 k-mesh) on 16 vCPUs (AMD EPYC), summing to 4.8 min.", "r²SCAN single point (16 atoms, 108 k-points): 26 s on 4 vCPUs (AMD EPYC).", "Together these used 1.8 vCPU-hours.", "Its runs, timed or not, include those on the perfect crystal."]}}